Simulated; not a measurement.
{"step": "cyclo[C(CH(CH3)2)CHCH2C(CH3)CHCH]* → cymene* + H*", "abbreviations": {"cymene": "p-cymene, C10H14"}, "face": "Ru(0001)", "about": "Part of a network of reactions for the thermal atomic layer deposition of Ru on itself. The slab was cut from the crystal at rev-vdW-DF2's lattice (a = 2.711, c = 4.276 Å), and is 6.4 Å thick, with its lowest 50% of atoms held. In rev-vdW-DF2's tests of this slab with Cl, CO and an adatom, a finer k-mesh than the energies' moved an energy of adsorption by up to 0.01 eV (0.5%), a wider cell (where the site was the same) by 0.01 eV (0.6%), and more held layers by 0.07 eV (3.3%), where the percentages are of those energies' mean size.", "method": "Plane-wave PAW DFT in our DFT code. rev-vdW-DF2 made the structures and vibrations, from starts that learned potentials proposed, and r²SCAN+rVV10, optB88-vdW and RPBE are single points on those structures. optB88-vdW is close kin to rev-vdW-DF2, so their agreement shows little, and RPBE has no dispersion, so it binds large fragments too weakly. A star marks what is adsorbed. Each fragment is alone in its cell on a clean face, where a film that grows is crowded and rough. Energies are electronic, with no zero-point energy unless they say so. The slab is Ru100, with its lowest 50 atoms held, in a cell of 1.59 nm² by 25 Å, with a dipole correction. Its k-mesh is 2×2 shifted for structures and 3×3 shifted for energies, which are extrapolated from a Gaussian smearing of 0.2 eV. Each energy had a search for lower electronic states. rev-vdW-DF2's also tested for a magnet, and the other methods have spin only where it found one. Wavenumbers are with the slab held still, so by the reduced mass the stretch of a bond to one of its atoms is too low, by up to about half where that atom is much the lighter. Reactants and products are each at their lowest found, and apart, from runs that aren't among those timed here. Atoms count as bonded within 1.22 times the sum of their covalent radii plus 0.1 Å, and hollows of different stacking aren't told apart.", "search": "The learned potential PET-MAD began 18 scans and 40 guesses with the bonds half made, and refined the lowest, which it also tried at 24 other places. Another learned potential climbed from 32 copies of the lowest tops. DFT tried 3 of the lowest paths, and a lower one may exist. Moves between sites and conformers are taken to be faster than the step. One calculator jumped between all these structures, which is the likely cause of any warning on its trajectory's energy.", "known_errors": ["Against 15 barriers of small molecules on Ru, Rh, Ir and NiAl, derived from measurements (three are those of functionals that match molecular beams, one of them RPBE), the mean absolute error was 0.41 eV (46% of the mean size) in rev-vdW-DF2, 0.50 (55%) in r²SCAN+rVV10, 0.35 (39%) in optB88-vdW and 0.16 (18%) in RPBE. On average rev-vdW-DF2 put the 7 from the gas 0.56 eV (77%) too low, the 5 splittings on the surface 0.29 eV (31%) too low and the 3 recombinations 0.28 eV (22%) too high. In rev-vdW-DF2, 29 differences between them of over 0.2 eV (0.87 on average) were 58% off, and 86% had the right sign. So rev-vdW-DF2 missed our pass mark (0.2 eV and 25%, with differences under 50% off and 85% right in sign). RPBE met it. Trends between faces are barely tested. No measured case had a halogen, a precursor or a large ligand, or was on Mo or a silicide.", "A random 162 steps were searched again on PET-MAD alone, about three times as hard and from another seed. In rev-vdW-DF2 its top was over 0.1 eV lower (about 14% of a typical barrier) in 24, and that much higher in 11. Only 10 of the lower ones were converged saddles that lead to the products, and those were at most 0.5 eV lower.", "As a test of the program alone, VASP made r²SCAN+rVV10 single points on the same structures for 1099 steps of smaller fragments without spin. Its barriers differed from our DFT code's by a mean 0.004 eV (0.6% of their mean size), and by at most 0.03."], "outcome": "The top is a saddle that was converged on DFT's forces, with a negative curvature along its mode. DFT relaxations from its two sides gave the structures before and after it. Those could stop at 0.05 eV/Å, so either may be a shelf and no true minimum.", "top_above_the_reactants_eV": {"rev-vdW-DF2": 0.42, "r²SCAN+rVV10": 0.46, "optB88-vdW": 0.48, "RPBE": 0.47, "range": "0.06 eV, 13% of their mean size (0.06 eV without RPBE)"}, "reaction_energy_eV": {"rev-vdW-DF2": -0.7, "r²SCAN+rVV10": -0.78, "optB88-vdW": -0.61, "RPBE": -0.63, "range": "0.17 eV, 25% of their mean size (0.17 eV without RPBE)", "signs": "agree"}, "rates": {"about": "By transition-state theory, at kT/h over the highest in free energy of the top and the two sides, with no tunnelling, diffusion or count of equivalent paths. Where two fragments meet, a constant is per site, and is to be multiplied by both coverages. The adsorbate's atoms vibrate harmonically on a rigid slab, with imaginary modes and those under 50 cm⁻¹ raised to that, which understates the entropy of what is loosely bound.", "°C": [200, 300, 400], "forward": {"rev-vdW-DF2_zero_point_change_to_the_top_eV": -0.15, "rev-vdW-DF2_prefactor_over_the_top_at_300_°C_per_s": "1.5e+13", "log10_rate_constant_per_s": {"rev-vdW-DF2": [10.2, 10.8, 11.2], "r²SCAN+rVV10": [9.8, 10.4, 10.9], "optB88-vdW": [9.6, 10.3, 10.8], "RPBE": [9.6, 10.3, 10.8], "range": [0.6, 0.5, 0.4], "range_without_RPBE": [0.6, 0.5, 0.4]}}, "backward": {"rev-vdW-DF2_zero_point_change_to_the_top_eV": -0.02, "rev-vdW-DF2_prefactor_over_the_top_at_300_°C_per_s": "9.4e+12", "log10_rate_constant_per_s": {"rev-vdW-DF2": [1.2, 3.3, 4.8], "r²SCAN+rVV10": [0.0, 2.3, 3.9], "optB88-vdW": [1.6, 3.6, 5.0], "RPBE": [1.4, 3.5, 5.0], "range": [1.6, 1.3, 1.1], "range_without_RPBE": [1.6, 1.3, 1.1]}}}, "in_rev-vdW-DF2": {"apart": {"cyclo[C(CH(CH3)2)CHCH2C(CH3)CHCH]*": "C to 1 Ru (×4); H to 1 Ru", "cymene*": "C to 1 Ru (×5); H to 1 Ru", "H*": "H to 3 Ru"}, "along_the_path": {"before": {"eV_against_the_top_on_the_structures_mesh": -0.36, "parting_C23–H24_Å": 1.14, "bonded": "C to 1 Ru (×5); H to 1 Ru"}, "top": {"eV_against_the_top_on_the_structures_mesh": 0.0, "parting_C23–H24_Å": 1.55, "bonded": "C to 1 Ru (×6); H to 1 Ru"}, "after": {"eV_against_the_top_on_the_structures_mesh": -0.86, "parting_C23–H24_Å": 2.71, "bonded": "C to 1 Ru (×6); H to 3 Ru"}}, "at_the_top": {"bonds_to_the_slab_Å": {"C5–Ru(s)": [2.24], "C6–Ru(s)": [2.24], "C8–Ru(s)": [2.26], "C10–Ru(s)": [2.25], "C21–Ru(s)": [2.23], "C23–Ru(s)": [2.35], "H24–Ru(s)": [1.66]}, "own_bonds_Å": {"C1–C5": 1.51, "C5–C6": 1.43, "C6–C8": 1.45, "C8–C10": 1.46, "C10–C11": 1.53, "C11–C13": 1.52, "C11–C17": 1.54, "C10–C21": 1.44, "C5–C23": 1.49, "C21–C23": 1.48}, "bader_charge_e": -0.37, "bader_charges_e": {"C1": 0.01, "C5": -0.08, "C6": -0.1, "C8": -0.12, "C10": -0.09, "C11": 0.07, "C13": 0.01, "C17": 0.03, "C21": -0.12, "C23": -0.07}, "work_function_eV": {"clean": 5.29, "with_it": 4.21}, "d_band_centre_of_the_bonded_atoms_when_clean_eV": -1.46, "largest_move_of_a_slab_atom_Å": 0.1, "wavenumbers_cm-1": "918i 44 67 84 112 126 154 196 202 248 271 303 316 326 344 371 381 427 439 469 483 548 561 634 657 714 742 834 848 864 899 906 931 940 992 1000 1038 1069 1081 1092 1102 1126 1145 1221 1242 1265 1287 1308 1337 1353 1357 1359 1379 1384 1386 1414 1423 1437 1441 1448 1906 2523 2711 2797 2888 2900 2937 2950 2989 3005 3007 3020 3021 3027 3030", "structure_Å": "C1 0.00 0.00 2.83; H2 -0.10 1.09 2.73; H3 0.07 -0.25 3.91; H4 0.98 -0.29 2.39; C5 -1.16 -0.74 2.20; C6 -2.44 -0.11 2.17; H7 -2.50 0.93 2.50; C8 -3.69 -0.86 2.12; H9 -4.55 -0.36 2.59; C10 -3.62 -2.31 2.23; C11 -4.84 -3.02 2.82; H12 -5.73 -2.84 2.13; C13 -4.69 -4.52 3.00; H14 -5.66 -4.99 3.19; H15 -4.01 -4.76 3.83; H16 -4.25 -5.05 2.11; C17 -5.25 -2.40 4.17; H18 -5.57 -1.36 4.07; H19 -6.09 -2.97 4.60; H20 -4.41 -2.44 4.88; C21 -2.34 -2.96 2.16; H22 -2.29 -4.00 2.50; C23 -1.07 -2.22 2.27; H24 0.21 -2.81 1.62; H25 -0.49 -2.55 3.15; Ru(s) -1.68 -0.29 0.07; Ru(s) -4.42 -0.34 0.05; Ru(s) -3.11 -2.73 0.08; Ru(s) -0.37 -2.68 0.07"}}, "notes": ["Whatever has over nine atoms other than H is in a wider cell than the rest. Each energy is taken against its own cell's clean slab."], "run_times": ["a search for a fragment's poses with the learned potential PET-MAD (125 atoms): 452 s on 16 vCPUs (AMD EPYC).", "a search for a step's saddles with the learned potential PET-MAD (125 atoms): 1,576 s on 16 vCPUs (AMD EPYC).", "rev-vdW-DF2 search for a saddle and its ends in our DFT code, with the learned potential PET-MAD choosing the steps (125 atoms): 1,614 s on 16 vCPUs (AMD EPYC).", "rev-vdW-DF2 relaxation of a slab in our DFT code (100 atoms): 82 s on 16 vCPUs (AMD EPYC).", "rev-vdW-DF2 single point on a slab in our DFT code, with a search for lower electronic states, 3 runs (100 to 125 atoms): 47 to 930 s each on 16 vCPUs (AMD EPYC).", "r²SCAN+rVV10 single point on a slab in our DFT code, with a search for lower electronic states, 2 runs (100 to 125 atoms): 266 to 334 s each on 16 vCPUs (AMD EPYC).", "optB88-vdW single point on a slab in our DFT code, with a search for lower electronic states, 2 runs (100 to 125 atoms): 78 to 105 s each on 16 vCPUs (AMD EPYC).", "RPBE single point on a slab in our DFT code, with a search for lower electronic states, 2 runs (100 to 125 atoms): 54 to 73 s each on 16 vCPUs (AMD EPYC).", "searches for saddles and their ends with a learned potential, and not DFT (125 atoms): 28 s on one shared H100.", "rev-vdW-DF2 force constants of an adsorbate by finite differences in our DFT code, 5 runs (125 atoms): 883 to 1,561 s each on 16 vCPUs (AMD EPYC)."]}